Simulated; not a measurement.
{"film": "amorphous ZrSiO₄", "guest": "Zr", "charge": "+4", "method": "Plane-wave PAW DFT in our DFT code, at Γ, in fixed periodic cells with one added atom of the guest. Many starts were proposed by a learned potential, and r²SCAN found every structure here, with a cutoff of 330 eV, coarse grids and a held total spin. Energies are single points at those structures, with a free spin and the program's search for lower electronic states, in r²SCAN, r²SCAN+rVV10 and PBEsol at 570 eV, and in HSE06 and DD-PBE0 at 510 eV. (The cutoffs are smooth, and the program's warnings quote their upper ends, 10% higher.) Another method may prefer another site, spin or path than r²SCAN's. DD-PBE0 is PBE0 with 1/ε∞ of exact exchange, here 0.3. A full shell with a wide gap was tested for a magnetic state only in r²SCAN. There is no spin–orbit coupling, and no thermal or zero-point term. A cell's highest filled and lowest empty Kohn–Sham levels are given where they lie at the guest, shifted for its images, which can put them outside the gap.", "cells": "The film is modelled by 6 periodic cells, with no surface, which were chosen from 8 for a low energy, a wide gap and few dangling bonds. First the learned potential PET-MAD-S 1.6 quenched them from the melt at a median rate of about 70 K/ps, with springs to keep hot anions from pairing. r²SCAN, in an earlier build of our DFT code, then aged each by keeping whichever of over 100 local disturbances lowered it, and r²SCAN+rVV10 relaxed it to zero stress. This record uses 2 of them.", "check_against_measurements": "This film and charge haven't been checked. In the method's main check, which it missed, singly charged ions' barriers in SiO₂ and As₂Se₃ were about a quarter too low. Six looser comparisons were from 56% too low to 31% too high, and four disputed or doubtful measurements were missed by factors of 2 to 9.", "known_errors": "Cells' barriers scatter by a median 21% of their mean. A missed chain leaves a barrier too high, and a missed site too low. Searched twice as hard from another seed, 11 barriers under 2.8 eV moved by a mean of 7% (37% at worst). Higher ones are usually too high: 11 moved by a mean of 12% (39% at worst), mostly downwards. The RPA, at r²SCAN's structures, differed from 113 full shells' barriers by a mean of 4%, and VASP's r²SCAN from 14 barriers by 1%. In cells four times as large, 9 barriers at charge +1 moved by a mean of 1.4%, and 3 other saddles weren't found again. Real films have rarer and deeper traps, and other defects, than a few small cells do.", "film_alone": {"atoms_in_a_cell": {"O": 72, "Si": 18, "Zr": 18}, "density_g_per_cm3": 3.84, "r²SCAN_permittivity_at_Γ_as_a_median_of_three_cells": {"static": 10.43, "optical": 3.29}, "gap_at_Γ_eV": {"r²SCAN": 4.34, "r²SCAN+rVV10": 4.32, "PBEsol": 3.81, "HSE06": 5.51, "DD-PBE0": 6.78}}, "definitions": "A cell's barrier is the highest top on the lowest chain of hops found that takes the guest from its lowest site to a site at least 10 Å away, and counts from the lowest site. The search, in r²SCAN, pulled the guest from the low sites in many directions, ran elastic bands between some of them, converged the saddles that mattered, and relaxed to both sides of each. The other methods were run only at the first site and r²SCAN's one or two highest tops, so they can miss their own highest. It's that atom's own barrier, with no field and no other defect. The charge is the whole cell's, and the barrier has no correction for its images. The film's strain energy is that of its atoms as they stand, with the guest taken away, over the untouched film. Its lasting change compares the last site with the first, each emptied and relaxed. Two of the film's atoms count as bonded up to 0.33 Å over their covalent radii's sum, unless both are Si, Ge, B or P and they share two or more N, O or C neighbours. A bond is listed as broken or made only if their distance also changes by over 0.5 Å, and a metal's contacts with metals, Si or Ge aren't listed.", "this_charge's_mean_energy_over_the_stablest_at_mid-gap_eV": {"r²SCAN": 0.0, "HSE06": 0.0}, "methods_spread_percent_of_r²SCAN's": 8, "methods_agree_on_the_cells'_order": true, "rates": {"about": "log₁₀ of the rate a second of such a move, from each method's mean barrier, with an assumed prefactor of 10¹³ a second, no field, and the film and the charge unchanged. An error of 0.2 eV is 1.5 powers of ten at 400 °C.", "100 °C": {"r²SCAN": -44.3, "r²SCAN+rVV10": -44.0, "PBEsol": -39.7, "HSE06": -43.1, "DD-PBE0": -42.9, "r²SCAN's_slowest_and_fastest_cells": [-56.5, -32.0]}, "400 °C": {"r²SCAN": -18.7, "r²SCAN+rVV10": -18.6, "PBEsol": -16.2, "HSE06": -18.1, "DD-PBE0": -18.0, "r²SCAN's_slowest_and_fastest_cells": [-25.5, -11.9]}}, "by_cell": {"cell 1": {"search": "7 paths that a learned potential proposed, 1126 pulls (138 of them drawing together atoms of the film that had lost a bond) and 25 bands met 703 sites and 82 converged saddles, in 58,161 force calls, of which the last 14,578 gained little or nothing.", "r²SCAN": {"lowest_site": {"film's_bonds_changed": {"broken": {"Zr–O": 16, "Si–O": 1}, "made": {"Zr–O": 12, "Si–O": 2}}, "neighbours_Å": "O 1.95, O 2.00, O 2.17, O 2.18, O 2.31, O 2.35, O 2.45", "guest's_Bader_charge_e": 2.7, "cell's_moment_μB": 0, "film's_strain_energy_eV": 8.74, "atoms_within_3.6_Å_of_the_guest_xyz": "O 0.60 -1.04 -1.54; O 0.29 1.87 -0.62; O -2.02 0.63 -0.48; O 0.24 -1.51 1.55; O 1.86 0.20 1.36; O -0.96 1.27 1.72; O -1.59 -1.86 0.05; Si 1.40 -0.80 2.56; Zr -1.61 2.65 0.21; Si -1.03 -2.57 1.43; Zr -3.20 -0.91 -0.61; Si 0.38 -2.39 -2.36; Si -0.62 1.31 3.28"}, "highest_top": {"distance_from_the_lowest_site_Å": 5.4, "film's_bonds_changed_since_then": {"broken": {"Zr–O": 19, "Si–O": 3}, "made": {"Zr–O": 26, "Si–O": 2}}, "neighbours_Å": "O 1.90, O 2.06, O 2.14, O 2.37, O 2.41, O 2.74, O 2.86", "guest's_Bader_charge_e": 2.72, "cell's_moment_μB": 0, "lowest_empty_level": {"over_the_film's_valence_edge_eV": 2.72, "share_on_the_guest": 0.63}, "film's_strain_energy_eV": 9.96, "atoms_within_3.6_Å_of_the_guest_xyz": "O -0.83 -0.22 -1.70; O 1.78 0.43 -0.94; O -0.40 -0.07 2.10; O 1.32 1.59 1.15; O -1.12 -1.99 0.77; O 1.21 -2.15 -1.19; Si 2.05 1.95 -0.31; Si -0.47 -1.70 2.24; O -1.32 2.52 0.30; O 1.02 2.90 -1.07; O 1.05 -2.25 2.10; Zr 2.10 -0.98 -2.56; Si -1.44 -0.28 -3.19; Zr 0.69 1.57 3.11"}, "hops": [{"top_eV": 4.77, "top_is": "the highest point of a pull or a band, as no saddle converged", "next_site_eV": 2.81, "neighbours_there_Å": "O 1.92, O 1.97, O 2.16, O 2.23, O 2.35, O 2.49, O 2.73", "guest_moves_Å": 3.3, "film's_largest_move_Å": 2.2, "lesser_sites_passed": 11}, {"top_eV": 5.12, "top_is": "the highest point of a pull or a band, as no saddle converged", "neighbours_at_the_top_Å": "O 1.91, O 1.98, O 2.19, O 2.29, O 2.35, O 2.36, O 2.65, O 2.67", "next_site_eV": 2.79, "neighbours_there_Å": "O 1.89, O 2.06, O 2.15, O 2.16, O 2.29, O 2.36, O 2.97", "guest_moves_Å": 0.8, "film's_largest_move_Å": 2.0}, {"top_eV": 5.15, "neighbours_at_the_top_Å": "O 1.90, O 2.06, O 2.14, O 2.37, O 2.41, O 2.74, O 2.86", "next_site_eV": 3.42, "guest_moves_Å": 4.4, "film's_largest_move_Å": 2.3, "lesser_sites_passed": 9}, {"top_eV": 5.05, "next_site_eV": 3.19, "guest_moves_Å": 2.3, "film's_largest_move_Å": 2.3}, {"top_eV": 4.73, "top_is": "the highest point of a pull or a band, as no saddle converged", "neighbours_at_the_top_Å": "O 2.02, O 2.06, O 2.09, O 2.17, O 2.34, O 2.39, O 2.92", "next_site_eV": 2.89, "neighbours_there_Å": "O 1.98, O 2.04, O 2.12, O 2.29, O 2.34, O 2.38, O 2.40", "guest_moves_Å": 2.8, "film's_largest_move_Å": 1.4, "lesser_sites_passed": 1}, {"top_eV": 4.32, "neighbours_at_the_top_Å": "O 2.00, O 2.04, O 2.14, O 2.21, O 2.56, O 2.63, O 2.69", "next_site_eV": 1.44, "neighbours_there_Å": "O 2.02, O 2.17, O 2.18, O 2.20, O 2.23, O 2.24, O 2.39", "guest_moves_Å": 3.3, "film's_largest_move_Å": 2.1, "lesser_sites_passed": 3}], "film's_bonds_changed_at_the_end": {"broken": {"Zr–O": 18, "Si–O": 3}, "made": {"Zr–O": 19, "Si–O": 2}}, "lasting_change_in_the_film_eV": -0.97}}}, "run_times": ["further relaxations at one charge, in r²SCAN at the searches' cutoff, in our DFT code, 2 runs (109 atoms): 82 to 97 s each on one H100.", "a stretch of the search for hops, in r²SCAN at the searches' cutoff, in our DFT code, 9 runs (109 atoms): 104 to 4,216 s each on one H100.", "searches for saddles and their ends with a learned potential, and not DFT, 6 runs (109 atoms): 668 to 877 s each on one shared H100.", "saddles from proposed paths, in r²SCAN at the searches' cutoff, in our DFT code, 3 runs (109 atoms): 155 to 242 s each on one H100.", "single points in r²SCAN, with the search for lower states, in our DFT code, 9 runs (108 to 109 atoms): 87 to 624 s each on 8 vCPUs (AMD EPYC 9755).", "single points in r²SCAN, then r²SCAN+rVV10, then PBEsol, with the search for lower states, in our DFT code, 5 runs (109 atoms): 152 to 178 s each on 8 vCPUs (AMD EPYC 9755).", "single points in HSE06, then DD-PBE0, with the search for lower states, in our DFT code, 5 runs (109 atoms): 15 to 41 s each on one H100.", "relaxations of the film with the guest taken out, in r²SCAN at the searches' cutoff, in our DFT code, 3 runs (108 atoms): 244 to 619 s each on 4 vCPUs (AMD EPYC 9755).", "bands that could complete a lower chain, in r²SCAN at the searches' cutoff, in our DFT code (109 atoms): 40 s on one H100."]}